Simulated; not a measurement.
{"formula": "Y3BO6", "space_group": "Cmc2_1", "property": "elastic stiffness", "method": {"name": "r²SCAN, from the stresses under strains of about 1% with the atoms relaxed, at 0 K", "program": "dft", "known_error": "In our tests of r²SCAN on semiconductors and insulators without moments, the bulk modulus was typically 6% from the measured one (167 crystals), and the shear modulus 4%, mostly too high (57)."}, "notes": ["The constants are the independent ones, in Voigt's notation, with x along a and y in the plane of a and b.", "The first three moduli are a polycrystal's, as Hill's means of Reuss's and Voigt's bounds, and they give the sound speeds and the Debye temperature. The hydrostatic bulk modulus is a single crystal's, in the limit of zero pressure. The minimum conductivity is Cahill's estimate of what vibrations alone would carry in the same solid fully disordered, at high temperature, and isn't the crystal's.", "An elastically stable crystal can still have unstable vibrations.", "The remaining notes are on the crystal's structure and ground state.", "The gap in r²SCAN is typically 20 to 30% too narrow, by our tests."], "values": {"bulk_modulus_GPa": 148, "shear_modulus_GPa": 71.1, "young_modulus_GPa": 184, "poisson_ratio": 0.29, "elastically_stable": true, "elastic_constants_GPa": {"C11": 271, "C12": 74.3, "C13": 104, "C22": 226, "C23": 93.9, "C33": 312, "C44": 66.5, "C55": 66.2, "C66": 52.3}, "density_g_per_cm3": 5.1, "hydrostatic_bulk_modulus_GPa": 146, "bulk_modulus_bounds_GPa": [146, 150], "shear_modulus_bounds_GPa": [69.5, 72.8], "universal_anisotropy_index": 0.27, "bulk_over_shear_modulus": 2.08, "young_moduli_along_x_y_z_GPa": [227, 190, 252], "linear_compressibilities_along_x_y_z_per_TPa": [2.27, 3.05, 1.53], "longitudinal_sound_speed_km_per_s": 6.9, "transverse_sound_speed_km_per_s": 3.74, "mean_sound_speed_km_per_s": 4.17, "debye_temperature_K": 540, "minimum_lattice_thermal_conductivity_W_per_m_K": 1.5}, "structure": {"cell": {"a": 8.702, "b": 10.907, "c": 5.128}, "sites": [["Y", "4a", 0, 0.1056, 0], ["Y", "8b", 0.1909, 0.3914, 0.0447], ["B", "4a", 0, 0.3064, 0.5963], ["O", "4a", 0, 0.2946, 0.3039], ["O", "4a", 0, 0.4368, 0.6981], ["O", "8b", 0.1381, 0.2452, 0.7203], ["O", "8b", 0.1604, 0.0138, 0.2759]], "relaxed_in": "r²SCAN", "starting_structure": "a calculated one from the Alexandria database"}, "ground_state": {"method": "r²SCAN", "program": "dft", "energy_above_hull_meV_per_atom": 76, "magnetic_order": "none"}, "run_times": {"this_property": ["r²SCAN relaxation in a fixed cell for the elastic constants, 7 runs (20 atoms, 90 k-points): from 17 s to 30 s (both of those: 5 steps) on 16 vCPUs, summing to 2.8 min."]}}